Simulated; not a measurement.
{"material": "amorphous Si₆₀Al₃₄Na₆ oxide", "family": "silicate glasses and oxynitrides", "design": {"base": "Si", "second": "Na", "second_percent": 6, "third": "Al", "third_percent": 34, "fourth": null, "fourth_percent": 0, "nitrogen": 0}, "nominal_atomic_percent": {"Al": 12.41, "Na": 2.19, "O": 63.5, "Si": 21.9}, "method": "One cell of this glass, which learned potentials quenched from the melt and DFT then relaxed. One cell's values scatter about the glass's. Springs kept the hot anions from pairing. So fast a quench leaves more disorder than a real glass has, and the composition may really crystallise or unmix. VASP then calculated the cells in r²SCAN+rVV10 at one k-point, without spin. A cell counts as relaxed if no force is over 0.15 eV/Å. A learned potential proposes how the ions follow a strain or a field, and directions in which it slides are pinned. That can leave one cell's modulus a fifth too high. The moduli are Voigt's averages, an upper bound. Neighbours are counted within 1.32 times the cation's usual distance to its three nearest anions, and their means are over the cations. The mean bond length averages each kind of bond's median. The formation energy is from the elements' crystals and molecules, whose runs had their own cutoff and k-meshes, with no correction. The electrons' responses are plain r²SCAN's. The spectrum is of independent electrons on a finer mesh, with the empty bands raised by HSE06's shift. Tauc's line is fitted where α is 30,000 to 200,000 per cm, and no gap is given where it ends well below the cells' lowest transitions. The index is at 633 nm, from ε∞ in a finite field, with that spectrum's dispersion.", "check_against_measurements": {"summary": "Against measurements on dense films and bulk glasses of oxides and oxynitrides, this method's mean error, and its root-mean-square error in a change, were: density 1% low and 5% (45 cases); Young's modulus 18% low and 21% (29 cases); index 1% high and 3% (34 cases); dielectric constant κ 3% low and 37% (76 cases); Tauc gap 13% low and 23% (31 cases, and 1 with no value). Over amorphous materials of all sorts, they were 1% high and 2% for 50 bond lengths, and 1% high and 13% for 53 coordination numbers. No formation energy or thermal conductivity was compared.", "properties": {"density": {"bar": "met", "least_change_taken_as_resolved": "12%"}, "Young's modulus": {"bar": "missed, with an error in a change of 21% (23% among films), against a bar of 11% and 64% for predicting no change", "least_change_taken_as_resolved": "26%"}, "refractive index": {"bar": "missed, with an error in a change of 4.1% among films, against a bar of 3.5% and 19% for predicting no change", "least_change_taken_as_resolved": "7%"}, "dielectric constant κ": {"bar": "missed, with an error in a change of 37% (45% among films), against a bar of 15% and 90% for predicting no change", "least_change_taken_as_resolved": "57%"}, "Tauc gap": {"bar": "missed, with an error in a change of 23%, against a bar of 9% and 39% for predicting no change", "least_change_taken_as_resolved": "26%"}, "mean bond length": {"bar": "missed, with an error in a change of 2.7% among films, against a bar of 2% and 22% for predicting no change", "least_change_taken_as_resolved": "4%"}, "mean coordination number": {"bar": "missed, with an error in a change of 13% (15% among films), against a bar of 10% and 69% for predicting no change", "least_change_taken_as_resolved": "17%"}}}, "atoms_in_the_cell": {"Al": 13, "Na": 3, "O": 65, "Si": 22}, "density_g_per_cm3": 2.533, "youngs_modulus_gpa": 91.969, "mean_coordination": 4.237, "mean_bond_length_angstrom": 1.768, "formation_energy_ev_per_atom": -2.998, "bulk_modulus_gpa": 65.279, "shear_modulus_gpa": 36.346, "failures": [], "structure_from_the_learned_potential": {"cubic_cell_side_angstrom": 11.121, "positions_angstrom": {"Al": [[9.725, 9.886, 2.621], [8.43, 3.209, 9.703], [10.95, 10.082, 9.901], [2.412, 11.041, 8.771], [6.475, 0.361, 7.567], [2.735, 4.981, 0.144], [9.946, 5.967, 9.466], [6.918, 3.191, 3.143], [2.551, 2.749, 6.99], [6.19, 3.985, 7.608], [4.718, 5.289, 9.509], [10.209, 1.875, 2.338], [8.368, 8.481, 10.983]], "Na": [[1.287, 0.876, 4.1], [0.306, 6.93, 4.468], [7.413, 0.296, 4.599]], "O": [[6.854, 7.556, 7.011], [1.435, 3.896, 10.957], [7.485, 0.462, 0.495], [2.088, 7.101, 7.564], [5.25, 10.678, 6.645], [0.299, 8.434, 6.318], [3.033, 5.794, 9.608], [10.798, 5.401, 1.05], [6.445, 9.16, 4.973], [2.301, 9.785, 7.577], [2.065, 4.318, 7.556], [4.832, 2.081, 10.547], [2.646, 5.974, 1.503], [7.851, 0.995, 6.67], [5.176, 6.642, 4.127], [10.129, 2.064, 7.573], [3.051, 10.544, 10.292], [5.782, 1.948, 7.96], [0.459, 7.403, 2.16], [5.521, 10.974, 2.061], [6.046, 2.932, 1.686], [6.923, 3.703, 10.42], [10.598, 0.257, 2.564], [10.328, 9.206, 4.141], [0.568, 0.301, 8.769], [6.121, 2.12, 4.335], [10.469, 2.681, 0.869], [0.732, 10.269, 0.23], [8.745, 6.13, 8.244], [1.333, 1.596, 6.546], [2.588, 8.51, 0.967], [8.765, 9.128, 6.225], [7.908, 3.425, 7.921], [6.986, 9.056, 0.789], [0.31, 8.715, 8.931], [9.754, 5.087, 4.139], [11.018, 2.718, 3.757], [5.846, 4.638, 6.06], [9.642, 8.674, 1.321], [8.673, 2.703, 3.062], [2.836, 10.875, 1.854], [9.823, 4.239, 10.086], [3.788, 2.534, 5.804], [4.557, 4.035, 3.811], [9.6, 7.069, 10.808], [3.163, 1.587, 8.435], [3.987, 8.413, 5.722], [0.465, 5.829, 9.068], [7.338, 7.846, 9.664], [4.561, 3.826, 8.533], [2.6, 7.604, 3.568], [4.579, 4.569, 0.032], [10.63, 10.93, 6.265], [8.942, 3.13, 5.573], [7.2, 4.862, 3.541], [8.139, 7.079, 4.71], [8.773, 1.538, 9.71], [3.423, 5.792, 5.449], [8.038, 10.439, 2.787], [4.193, 10.376, 4.181], [9.178, 10.061, 10.165], [3.73, 1.583, 3.311], [6.16, 5.678, 8.608], [6.921, 10.831, 9.08], [8.858, 6.53, 2.229]], "Si": [[7.538, 8.19, 5.699], [2.297, 10.063, 0.524], [10.165, 6.981, 1.316], [8.684, 2.333, 6.929], [0.095, 0.916, 7.291], [8.038, 0.181, 10.12], [10.277, 9.435, 5.714], [9.68, 3.468, 4.196], [4.952, 9.68, 5.437], [1.862, 5.698, 8.355], [7.339, 6.894, 8.416], [10.982, 4.039, 0.229], [5.674, 3.271, 0.216], [4.564, 2.227, 8.972], [8.394, 5.916, 3.624], [3.72, 7.214, 4.68], [4.116, 0.083, 2.782], [4.536, 2.505, 4.387], [2.079, 7.376, 2.001], [1.284, 8.526, 7.654], [6.98, 10.44, 1.561], [4.899, 5.195, 4.891]]}}, "structure_relaxed_by_dft": {"cubic_cell_side_angstrom": 11.085, "positions_angstrom": {"Al": [[9.704, 9.852, 2.611], [8.408, 3.188, 9.668], [10.904, 10.053, 9.867], [2.41, 11.012, 8.735], [6.454, 0.372, 7.537], [2.735, 4.944, 0.159], [9.915, 5.947, 9.411], [6.915, 3.168, 3.143], [2.551, 2.738, 6.966], [6.168, 3.969, 7.591], [4.724, 5.286, 9.506], [10.195, 1.871, 2.341], [8.341, 8.443, 10.941]], "Na": [[1.285, 0.871, 4.116], [0.289, 6.896, 4.465], [7.401, 0.28, 4.588]], "O": [[6.799, 7.535, 6.975], [1.443, 3.861, 10.904], [7.454, 0.456, 0.49], [2.111, 7.086, 7.547], [5.206, 10.665, 6.644], [0.294, 8.393, 6.306], [3.036, 5.778, 9.599], [10.762, 5.366, 1.041], [6.405, 9.161, 4.957], [2.301, 9.77, 7.529], [2.068, 4.3, 7.542], [4.82, 2.054, 10.525], [2.641, 5.94, 1.516], [7.833, 0.994, 6.647], [5.166, 6.645, 4.116], [10.115, 2.079, 7.535], [3.04, 10.501, 10.254], [5.773, 1.959, 7.939], [0.447, 7.363, 2.163], [5.493, 10.928, 2.063], [6.036, 2.888, 1.699], [6.909, 3.679, 10.395], [10.586, 0.253, 2.584], [10.284, 9.154, 4.129], [0.565, 0.301, 8.738], [6.109, 2.103, 4.329], [10.43, 2.65, 0.852], [0.712, 10.255, 0.234], [8.73, 6.128, 8.173], [1.346, 1.581, 6.505], [2.558, 8.473, 0.947], [8.725, 9.103, 6.221], [7.887, 3.423, 7.9], [6.957, 9.007, 0.791], [0.326, 8.692, 8.91], [9.729, 5.102, 4.121], [11.01, 2.73, 3.745], [5.832, 4.625, 6.042], [9.61, 8.643, 1.315], [8.667, 2.697, 3.047], [2.813, 10.835, 1.85], [9.796, 4.222, 10.031], [3.79, 2.524, 5.794], [4.541, 4.03, 3.789], [9.567, 7.036, 10.758], [3.15, 1.583, 8.408], [3.959, 8.39, 5.726], [0.473, 5.824, 9.04], [7.313, 7.82, 9.623], [4.548, 3.823, 8.532], [2.59, 7.612, 3.555], [4.57, 4.538, 0.051], [10.593, 10.896, 6.235], [8.911, 3.141, 5.547], [7.17, 4.839, 3.546], [8.097, 7.081, 4.676], [8.743, 1.516, 9.652], [3.4, 5.769, 5.418], [8.019, 10.404, 2.775], [4.145, 10.358, 4.182], [9.135, 10.014, 10.12], [3.71, 1.595, 3.289], [6.154, 5.654, 8.586], [6.866, 10.785, 9.051], [8.801, 6.496, 2.192]], "Si": [[7.492, 8.179, 5.675], [2.277, 10.031, 0.519], [10.128, 6.948, 1.301], [8.661, 2.34, 6.902], [0.104, 0.918, 7.259], [7.999, 0.169, 10.077], [10.239, 9.396, 5.702], [9.666, 3.48, 4.181], [4.907, 9.668, 5.436], [1.876, 5.684, 8.34], [7.313, 6.872, 8.371], [10.951, 4.008, 0.208], [5.664, 3.244, 0.232], [4.548, 2.222, 8.953], [8.354, 5.908, 3.602], [3.701, 7.201, 4.669], [4.088, 0.088, 2.777], [4.526, 2.503, 4.373], [2.066, 7.345, 1.998], [1.296, 8.502, 7.628], [6.948, 10.397, 1.559], [4.892, 5.188, 4.871]]}}, "run_times": ["melt and quench on the learned potential PET-MAD-S 1.6 (with VASP's single points, to correct its pressure), 6 runs (96 to 103 atoms): 2,847 to 5,364 s each on 4 vCPUs (AMD EPYC, Intel Xeon).", "r²SCAN+rVV10 relaxation in VASP, 6 runs (96 to 103 atoms): 408 to 858 s each on 16 vCPUs (AMD EPYC, Intel Xeon).", "r²SCAN response to a field in VASP, 4 runs (96 to 99 atoms): 804 to 1,658 s each on 16 vCPUs (AMD EPYC, Intel Xeon).", "r²SCAN+rVV10 force constants in VASP, 4 runs (96 to 99 atoms): 653 to 2,491 s each on 16 vCPUs (AMD EPYC, Intel Xeon).", "r²SCAN+rVV10 elastic constants in VASP, 6 runs (96 to 103 atoms): 1,781 to 2,456 s each on 16 vCPUs (AMD EPYC).", "HSE06 levels in VASP, 4 runs (96 to 99 atoms): 117 to 252 s each on 16 vCPUs (AMD EPYC, Intel Xeon).", "r²SCAN optical spectrum in VASP, 4 runs (96 to 99 atoms): 445 to 656 s each on 16 vCPUs (AMD EPYC, Intel Xeon).", "r²SCAN response to a field in VASP (again, by damped steps, as the Born charges had missed their sum rule), 2 runs (96 atoms): 698 to 1,659 s each on 16 vCPUs (Intel Xeon)."]}